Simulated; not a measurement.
{"formula": "Ba2FeSbS5", "space_group": "Pnma", "property": "Mössbauer parameters", "of": {"nucleus": "121Sb"}, "method": {"name": "r²SCAN+rVV10", "program": "dft", "known_error": "In our tests its isomer shifts missed 16 measured ones by 0.5 mm/s on average, and its quadrupole couplings missed 83 measured ones of various elements, three of them Sb's, by 10% in the median."}, "notes": ["The parameters are for atoms at rest. Velocities are for the γ ray of 37.13 keV. The coupling is eQVzz, for the ground level's tabulated quadrupole moment Q of −543 mb (Stone, IAEA, INDC(NDS)-0833, 2021).", "The hyperfine field rests on the calculated magnetic order, leaves out its orbital and dipolar parts, and isn't given as a value. At Sb in Pd₂MnSb it was 15% too large (Phys. Rev. C 13, OSTI 7362589).", "The isomer shift is against InSb, from the density at the nucleus by a straight line that is fitted to the measured shifts of 16 sites. In our tests that line put InSb itself at +0.47 mm/s, and not at zero. How well it ranks similar crystals hasn't been tested.", "Spin–orbit coupling is left out, which can move the gradients at and beside Sb. In our tests it moved some heavy elements' by next to nothing, and Bi's in Bi₂Se₃ by over half.", "The gradients are those of the magnetic state, whose order, uneven filling of the orbitals or slight distortion can give a site a gradient or an asymmetry that the structure's symmetry forbids.", "A range runs over a site's atoms, which the magnetic state makes differ.", "The remaining notes are on the crystal's structure and ground state.", "Without a U, the gap in r²SCAN+rVV10 of a compound with moments on an open d shell can be several times too narrow.", "r²SCAN+rVV10 can choose the wrong magnetic order, or give one to a crystal that really has none."], "values": {"sites": {"Sb": {"isomer_shift_mm_per_s": -5.47, "quadrupole_coupling_mm_per_s": 9.42, "Vzz_1e21_V_per_m2": -21.5, "asymmetry": {"from": 0.35, "to": 0.37}, "Vzz_axis": "at 33° to its shortest bond (to S)", "contact_hyperfine_field_T": null}}}, "structure": {"cell": {"a": 12.097, "b": 8.847, "c": 8.906}, "sites": [["Ba", "8d", 0.1768, 0.0075, 0.12], ["Fe", "4c", 0.4051, 0.25, 0.3282], ["Sb", "4c", 0.4781, 0.25, 0.9792], ["S", "4c", 0.0063, 0.25, 0.9665], ["S", "4c", 0.2256, 0.25, 0.3841], ["S", "4c", 0.2893, 0.25, 0.8815], ["S", "8d", 0.0543, 0.5489, 0.678]], "relaxed_in": "r²SCAN+rVV10", "starting_structure": "a measured one from the Crystallography Open Database"}, "ground_state": {"method": "r²SCAN+rVV10", "program": "dft", "energy_above_hull_meV_per_atom": 0, "magnetic_order": "antiferromagnetic"}, "notes_on_the_results": {"notes": ["At Sb the calculation gives a contact hyperfine field of size 8.0 to 12.7 T.", "By Löwdin's projections, Sb's valence shell holds 1.81 s and 2.36 p electrons, of which the p orbital along the axis of Vzz holds 0.91 electrons, and the two across it 0.73 each on average. These counts move charge from anions to cations, so they compare only between sites with like neighbours, and to about 0.03 electron. In our tests an imbalance of under 0.2 electron followed the gradient poorly. In a few test crystals an s electron was worth about −19 mm/s of shift, and a p electron +1."]}, "run_times": {"this_property": ["r²SCAN+rVV10 single point with electric field gradients (72 atoms, 24 k-points, spin-polarised): 6.4 min on 16 vCPUs (AMD EPYC).", "r²SCAN+rVV10 single point (72 atoms, 24 k-points, spin-polarised): 9.2 min on 16 vCPUs (AMD EPYC).", "Together these used 4.2 vCPU-hours."]}}